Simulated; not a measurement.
{"formula": "Ce3EuO4Cl4", "space_group": "Pmm2", "property": "plasma frequency and Fermi velocity", "method": {"name": "r²SCAN+U (U = 1 eV on Ce)", "program": "The DFT code and BoltzTraP2 26.3.1", "known_error": "In our tests on 28 metals, its plasma frequencies missed the measured ones by 13% in the median and were mostly too high, most of all in the magnets Fe and FeSn, at 1.7 and 2.6 times the measured."}, "notes": ["These figures depend on the U, and this method can leave a real Mott insulator metallic.", "These are the figures of the magnetic order that is given, and can change much with that order.", "Where Ce's 4f states lie at the Fermi level, their correlation can make the real velocity and plasma frequency far lower.", "The remaining notes are on the crystal's structure and ground state.", "r²SCAN puts Eu's filled 4f levels too high, which narrows the gap of a compound of divalent Eu or closes it, and its volume can be 5% too small. It also binds trivalent Eu too weakly, by about 0.6 eV for each Eu atom beyond its usual error, in our test against measurement.", "r²SCAN+U can choose the wrong magnetic order, or give one to a crystal that really has none."], "caution": "Some of these results are doubtful; see the notes after them.", "values": {"plasma_frequency_eV": null, "rms_fermi_velocity_1e5_m_per_s": null, "resistivity_times_mean_free_path_1e-16_ohm_m2": null, "spin_polarisation_of_current_percent": null}, "structure": {"cell": {"a": 4.049, "b": 8.072, "c": 6.876}, "sites": [["Ce", "1a", 0, 0, 0], ["Ce", "2h", 0.5, 0.2534, 0.3446], ["Eu", "1b", 0, 0.5, 0.9956], ["O", "1c", 0.5, 0, 0.172], ["O", "1d", 0.5, 0.5, 0.1806], ["O", "2g", 0, 0.2453, 0.1776], ["Cl", "1a", 0, 0, 0.5435], ["Cl", "1b", 0, 0.5, 0.5445], ["Cl", "2h", 0.5, 0.2499, 0.8076]], "relaxed_in": "r²SCAN+U (U = 1 eV on Ce)", "starting_structure": "a calculated one, made by putting other elements into a structure from the Materials Project or the Crystallography Open Database and relaxing it with the learned potential PET-OMat"}, "ground_state": {"method": "r²SCAN+U", "program": "dft", "energy_above_hull_meV_per_atom": 0, "magnetic_order": "ferromagnetic"}, "notes_on_the_results": {"notes": ["The sums over the Fermi surface are at 300 K, without spin–orbit coupling. The plasma frequency is Drude's, unscreened. All electrons are taken to have one mean free path λ, which isn't calculated. Correlations that make electrons heavier are left out. The figures below failed a check, so they are only a guide, and aren't given as values.", "The plasma frequency is 2.77 eV along a, 0.80 along c and 0.44 along b, with a root mean square of 1.69. The root-mean-square velocity is 1.47 × 10⁵ m/s.", "The resistivity times λ is 17.9 × 10⁻¹⁶ Ω m² along a, 129 along c and 241 along b, with a harmonic mean of 44.2.", "The mean plasma frequency is 1.69 eV for the majority spin and 0.00 eV for the minority spin, which add in squares. In these sums the two spins have 0.95 and 0.00 states per eV and atom. With one relaxation time, the current's spin polarisation is 100%, in favour of the majority spin.", "These figures aren't settled: between the two densest k-meshes that were used, the lowest, the middle and the highest plasma frequency differ by 0.19, 0.27 and 0.78 eV, and their root mean square by 29%.", "These figures fail our check of the slopes at some points, where the interpolated ones are about 376% too steep.", "The remaining notes are on the crystal's structure and ground state.", "Its Eu has a moment of about 6 μB, which marks it as trivalent, or nearly so. The real trivalent ion has no moment in its ground state, since its orbital moment, which is left out here, cancels its spin. r²SCAN+U also puts its one empty majority-spin 4f level at or just above the Fermi level, which closes any real gap or makes it far too narrow.", "The ground state's Fermi level lies less than 0.1 eV below a gap of about 1.2 eV, with 1 hole between them for every 12 atoms.", "The crystal comes out as a metal with its U, which suits insulators: a U favours moments, and an order of charges or orbitals that would open a gap can be missed."]}, "run_times": {"this_property": ["r²SCAN+U single point with band energies, with its SCF unconverged, 28 runs (12 atoms, 400 k-points, spin-polarised): from 2.5 min (bands at 680 k-points) to 5.3 min (bands at 745 k-points) on 16 vCPUs (AMD EPYC), summing to 1.7 h.", "r²SCAN+U single point with band energies, 73 runs (12 atoms, 400 k-points, spin-polarised): from 2.2 min (bands at 69 k-points) to 62 min (bands at 802 k-points) on 16 vCPUs, summing to 17 h.", "r²SCAN+U single point with band energies, 27 runs (12 atoms, 400 k-points, spin-polarised): from 3.1 min (bands at 430 k-points) to 12 min (bands at 745 k-points) on 32 vCPUs, summing to 3.5 h.", "BoltzTraP2, band interpolation and Boltzmann transport, 5 runs (12 atoms, 4 bands): from 3 s (69 irreducible k-points) to 42 s (2,720 irreducible k-points) on 4 vCPUs, summing to 57 s.", "BoltzTraP2, band interpolation and Boltzmann transport, 2 runs (12 atoms, 4 bands): 2.9 min (7,452 irreducible k-points) and 15 min (15,225 irreducible k-points) on 32 vCPUs (AMD EPYC).", "Together these used 423 vCPU-hours."]}}